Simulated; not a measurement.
{"formula": "SmZrF7", "space_group": "P2_1/c", "property": "phonon spectrum", "method": {"name": "harmonic phonons by finite displacements in r²SCAN", "program": "Our DFT code for the forces and phonopy 4.13 for the interpolation, with our own scripts for the force constants and sums", "known_error": "In our tests of r²SCAN on insulators without moments, the highest optical frequency at Γ, without any longitudinal shift, was typically 1.3% from the measured one (91 crystals) and the entropy at 298 K 1.2% (62), with nine in ten within about 6 and 4%, but one soft polar mode was 30% too low."}, "notes": ["The force constants are from frozen waves at 8 distinct wavevectors, on a superlattice that is at least 11 Å across.", "The LO–TO splitting is from Born charges and ε∞ found by perturbation theory in our DFT code with r²SCAN.", "The optical frequencies at Γ are without the shift of the longitudinal modes.", "The sums over the modes are given whether or not the crystal survives to each temperature, and leave out anharmonicity and thermal expansion.", "The sums also lack the part of the 4f electrons that are held in the core.", "An instability between the calculated wavevectors could be missed, as could a weak one to a uniform strain.", "The Debye temperature is that of a Debye spectrum with the same mean frequency, and can lie far from the usual one, which rests on the sound waves.", "The dispersion's lines are in the reciprocal axes of the conventional cell, and run from Γ up to the wave that doubles the primitive cell. A point with * is interpolated, which is least sure for the lowest branches, and can make a real mode imaginary. At ζ = 0 the longitudinal modes have their shift for that direction. Only the lowest and the highest modes are listed, and … stands for the rest.", "Wavevectors q are in the reciprocal axes of the conventional cell.", "Our tests of these vibrations against measurement had no crystal with a partly filled 4f shell in the core.", "The remaining notes are on the crystal's structure and ground state.", "Sm is calculated as trivalent, with its 4f electrons held in the core, so their moment and levels are left out. Its PAW file is pslibrary's, regenerated with an added f projector that was set by agreement with VASP.", "Sm's empty 4f level may really lie below the conduction band, and narrow the gap.", "The gap in r²SCAN is usually too narrow, unless a real 4f level lies inside it."], "structure": {"cell": {"a": 9.145, "b": 5.727, "c": 12.311, "beta": 117.97}, "sites": [["Sm", "4e", 0.1862, 0.2423, 0.2663], ["Zr", "4e", 0.2731, 0.7451, 0.0441], ["F", "4e", 0.0253, 0.7391, 0.9428], ["F", "4e", 0.0339, 0.587, 0.733], ["F", "4e", 0.2554, 0.5418, 0.172], ["F", "4e", 0.2689, 0.02, 0.1444], ["F", "4e", 0.28, 0.0474, 0.4541], ["F", "4e", 0.2861, 0.5414, 0.4194], ["F", "4e", 0.4785, 0.2318, 0.3612]], "relaxed_in": "r²SCAN", "starting_structure": "a calculated one from the Materials Project"}, "values": {"has_imaginary_modes": false, "highest_frequency_cm-1": 634, "optical_frequencies_at_gamma_cm-1": [53, 58, 64, 68, 72, 74, 80, 84, 86, 89, 92, 93, 95, 100, 103, 110, 114, 120, 121, 121, 121, 125, 129, 131, 136, 137, 138, 141, 148, 149, 152, 155, 156, 159, 160, 162, 164, 164, 166, 171, 175, 175, 178, 178, 179, 186, 187, 188, 202, 202, 204, 212, 222, 223, 231, 234, 234, 235, 238, 239, 242, 244, 244, 255, 255, 259, 260, 265, 265, 266, 275, 277, 279, 284, 287, 291, 297, 397, 397, 425, 429, 464, 464, 469, 471, 473, 474, 474, 475, 479, 482, 482, 482, 487, 489, 490, 496, 506, 578, 612, 615, 618, 623, 631, 633], "highest_longitudinal_frequency_at_gamma_cm-1": 634, "frequencies_at_zone_boundary_cm-1": {"q = (1/2, 0, 0)": [33, 36, 49, 51, 54, 58, 69, 75, 80, 81, 84, 89, 90, 95, 96, 99, 101, 105, 106, 109, 117, 119, 120, 122, 126, 126, 127, 131, 134, 137, 140, 140, 148, 149, 150, 151, 152, 159, 159, 165, 167, 170, 171, 171, 173, 176, 185, 188, 192, 195, 199, 203, 206, 210, 213, 223, 226, 228, 229, 239, 240, 241, 243, 247, 248, 251, 258, 258, 262, 265, 266, 268, 270, 270, 273, 275, 279, 287, 289, 290, 397, 398, 424, 433, 465, 469, 469, 471, 474, 474, 475, 478, 479, 483, 483, 487, 489, 492, 492, 501, 600, 601, 609, 614, 623, 624, 625, 626], "q = (1/2, 1/2, 0)": [40, 40, 59, 59, 66, 66, 78, 78, 83, 83, 92, 92, 98, 98, 103, 103, 104, 104, 116, 116, 119, 119, 124, 124, 129, 129, 134, 134, 147, 147, 148, 148, 153, 153, 157, 157, 160, 160, 161, 161, 163, 163, 165, 165, 174, 174, 180, 180, 183, 183, 196, 196, 206, 206, 213, 213, 219, 219, 227, 227, 236, 236, 238, 238, 245, 245, 260, 260, 265, 265, 268, 268, 272, 272, 281, 281, 289, 289, 298, 298, 413, 413, 415, 415, 464, 464, 468, 468, 475, 475, 476, 476, 480, 480, 491, 491, 495, 495, 505, 505, 571, 571, 614, 614, 616, 616, 624, 624], "q = (0, 0, 1/2)": [47, 47, 53, 53, 57, 57, 69, 69, 76, 76, 80, 80, 87, 87, 93, 93, 100, 100, 111, 111, 115, 115, 117, 117, 125, 125, 134, 134, 136, 136, 145, 145, 148, 148, 154, 154, 160, 160, 161, 161, 169, 169, 175, 175, 182, 182, 184, 184, 191, 191, 203, 203, 211, 211, 221, 221, 230, 230, 233, 233, 237, 237, 240, 240, 249, 249, 252, 252, 260, 260, 264, 264, 274, 274, 279, 279, 286, 286, 294, 294, 397, 397, 427, 427, 464, 464, 471, 471, 474, 474, 475, 475, 479, 479, 483, 483, 488, 488, 497, 497, 599, 599, 614, 614, 625, 625, 633, 633], "q = (1/2, 0, 1/2)": [55, 55, 57, 57, 66, 66, 69, 69, 76, 76, 82, 82, 87, 87, 89, 89, 100, 100, 111, 111, 117, 117, 119, 119, 123, 123, 126, 126, 134, 134, 143, 143, 153, 153, 157, 157, 158, 158, 162, 162, 164, 164, 173, 173, 177, 177, 183, 183, 189, 189, 194, 194, 213, 213, 223, 223, 228, 228, 234, 234, 237, 237, 240, 240, 249, 249, 259, 259, 262, 262, 266, 266, 270, 270, 277, 277, 283, 283, 291, 291, 398, 398, 429, 429, 466, 466, 471, 471, 474, 474, 477, 477, 479, 479, 487, 487, 490, 490, 496, 496, 600, 600, 614, 614, 622, 622, 628, 628], "q = (1/2, 1/2, 1/2)": [58, 58, 62, 62, 70, 70, 81, 81, 82, 82, 88, 88, 95, 95, 99, 99, 104, 104, 111, 111, 122, 122, 123, 123, 134, 134, 138, 138, 140, 140, 146, 146, 149, 149, 150, 150, 161, 161, 161, 161, 167, 167, 169, 169, 176, 176, 178, 178, 187, 187, 196, 196, 209, 209, 210, 210, 223, 223, 223, 223, 233, 233, 235, 235, 248, 248, 254, 254, 266, 266, 270, 270, 279, 279, 280, 280, 290, 290, 294, 294, 414, 414, 414, 414, 465, 465, 467, 467, 476, 476, 477, 477, 483, 483, 487, 487, 494, 494, 500, 500, 598, 598, 599, 599, 617, 617, 617, 617], "q = (0, 1/2, 0)": [59, 59, 66, 66, 69, 69, 80, 80, 86, 86, 92, 92, 97, 97, 105, 105, 109, 109, 114, 114, 115, 115, 119, 119, 128, 128, 136, 136, 138, 138, 140, 140, 150, 150, 156, 156, 159, 159, 163, 163, 165, 165, 172, 172, 177, 177, 183, 183, 185, 185, 194, 194, 205, 205, 214, 214, 223, 223, 227, 227, 233, 233, 236, 236, 244, 244, 256, 256, 269, 269, 271, 271, 272, 272, 282, 282, 287, 287, 294, 294, 414, 414, 414, 414, 464, 464, 469, 469, 474, 474, 478, 478, 483, 483, 491, 491, 496, 496, 502, 502, 589, 589, 609, 609, 613, 613, 617, 617], "q = (0, 1/2, 1/2)": [66, 66, 66, 66, 75, 75, 82, 82, 83, 83, 89, 89, 95, 95, 98, 98, 112, 112, 114, 114, 115, 115, 124, 124, 128, 128, 133, 133, 137, 137, 142, 142, 149, 149, 152, 152, 158, 158, 160, 160, 168, 168, 171, 171, 177, 177, 178, 178, 187, 187, 189, 189, 206, 206, 217, 217, 225, 225, 226, 226, 232, 232, 236, 236, 248, 248, 255, 255, 269, 269, 271, 271, 280, 280, 280, 280, 287, 287, 291, 291, 414, 414, 414, 414, 464, 464, 471, 471, 476, 476, 477, 477, 486, 486, 486, 486, 497, 497, 498, 498, 598, 598, 600, 600, 615, 615, 615, 615]}, "dispersion_cm-1": {"(ζ, 0, 0)": {"ζ = 0": [0, 0, 0, 53, 58, 64, 68, 72, 74, 80, 84, 87, 90, 92, 93, 95, 100, "…", 618, 623, 627, 631, 633], "ζ = 1/4*": [18, 22, 49, 53, 59, 65, 65, 74, 74, 80, 81, 87, 87, 92, 96, "…", 616, 622, 623, 630, 631], "ζ = 1/2": [33, 36, 49, 51, 54, 58, 69, 75, 80, 81, 84, 89, 90, 95, 96, "…", 614, 623, 624, 625, 626]}, "(0, ζ, 0)": {"ζ = 0": [0, 0, 0, 53, 58, 65, 68, 72, 74, 80, 84, 86, 89, 92, 93, 95, 100, "…", 616, 618, 623, 631, 634], "ζ = 1/4*": [34, 53, 57, 62, 67, 70, 76, 77, 81, 83, 90, 94, 96, 97, 98, "…", 612, 613, 617, 618, 629], "ζ = 1/2": [59, 59, 66, 66, 69, 69, 80, 80, 86, 86, 92, 92, 97, 97, 105, 105, 109, 109, 114, 114, 115, 115, 119, 119, 128, 128, 136, 136, 138, 138, "…", 502, 502, 589, 589, 609, 609, 613, 613, 617, 617]}, "(0, 0, ζ)": {"ζ = 0": [0, 0, 0, 53, 58, 64, 68, 72, 74, 80, 84, 87, 89, 92, 93, 95, 100, "…", 618, 623, 629, 631, 633], "ζ = 1/4*": [25, 28, 34, 54, 62, 63, 71, 74, 74, 76, 80, 83, 88, 92, 92, "…", 617, 623, 628, 632, 633], "ζ = 1/2": [47, 47, 53, 53, 57, 57, 69, 69, 76, 76, 81, 81, 87, 87, 93, 93, 100, 100, 111, 111, 115, 115, 117, 117, 125, 125, 134, 134, 136, 136, "…", 497, 497, 599, 599, 615, 615, 625, 625, 633, 633]}}, "density_of_states": {"bin_width_cm-1": 40, "percent_of_modes": [1, 7, 13, 15, 13, 11, 11, 4, 0, 1, 3, 8, 7, 0, 1, 6]}, "mean_frequency_cm-1": 258, "mean_frequency_by_element_cm-1": {"Sm": 151, "Zr": 248, "F": 275}, "debye_temperature_of_the_mean_frequency_K": 496, "widest_gap_cm-1": 98, "branch_groups": [{"branches": 80, "range_cm-1": [0, 299], "kinetic_energy_percent": {"F": 74, "Sm": 15, "Zr": 11}}, {"branches": 4, "range_cm-1": [397, 435], "kinetic_energy_percent": {"F": 94}}, {"branches": 16, "range_cm-1": [462, 506], "kinetic_energy_percent": {"F": 86, "Zr": 14}}, {"branches": 8, "range_cm-1": [571, 634], "kinetic_energy_percent": {"F": 92}}], "zero_point_energy_meV_per_atom": 48.0, "vibrational_free_energy_meV_per_atom": {"50 K": 48, "100 K": 45, "200 K": 31, "298 K": 8, "600 K": -103, "1000 K": -308}, "vibrational_entropy_J_per_K_mol_atoms": {"50 K": 2.4, "100 K": 8.1, "200 K": 18.7, "298 K": 26.7, "600 K": 42.6, "1000 K": 55.0}, "isochoric_heat_capacity_J_per_K_mol_atoms": {"50 K": 5.1, "100 K": 11.8, "200 K": 18.5, "298 K": 21.3, "600 K": 23.9, "1000 K": 24.5}, "isochoric_specific_heat_at_298_K_J_per_g_K": 0.513, "mean_on_site_force_constant_N_per_m": {"Sm": 267, "Zr": 474, "F": 116}, "rms_displacement_along_one_axis_at_298_K_Å": {"Sm": 0.077, "Zr": 0.078, "F": 0.131}, "rms_displacement_along_one_axis_at_0_K_Å": {"Sm": 0.032, "Zr": 0.035, "F": 0.069}, "rms_displacement_by_axis_at_298_K_Å": {"Sm": {"a": 0.075, "b": 0.078, "c": 0.079}, "Zr": {"a": 0.079, "b": 0.081, "c": 0.076}, "F": {"a": 0.131, "b": 0.137, "c": 0.132}}}, "ground_state": {"method": "r²SCAN", "program": "our DFT code", "energy_above_hull_meV_per_atom": 21, "magnetic_order_without_4f_moments": "none"}, "notes_on_the_results": {"notes": ["The zone's boundary is listed only where a wave doubles the cell. The softest mode there has 43% of its kinetic energy on Sm, 33% on F and 24% on Zr, and moves the atoms mostly along b. F moves furthest."]}, "run_times": {"this_property": ["Our DFT code, r²SCAN single point, 247 runs: from 13 s (36 atoms, 32 k-points) to 2.4 min (72 atoms, 16 k-points) on 16 vCPUs, summing to 4.5 h.", "Our DFT code, r²SCAN DFPT permittivity and Born charges with their ground state (36 atoms, 24 k-points): 7.3 min on 16 vCPUs (Intel Xeon).", "phonopy, phonon spectrum and thermal properties from given force constants (36 atoms): 8 s on 4 vCPUs (AMD EPYC).", "phonopy, phonon density of states from given force constants (36 atoms): 3 s on 4 vCPUs (AMD EPYC).", "phonopy, phonon dispersion from given force constants (36 atoms): 2 s on 4 vCPUs (AMD EPYC).", "Together these used 74 vCPU-hours."]}}